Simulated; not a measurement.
{"guest": "In", "face": "Ta(110)", "about": "In in place of Ta, from the face inwards. That bears on whether it gathers at the face of a growing film of Ta, or is buried in it.", "method": "Plane-wave PAW DFT in VASP 6.6.1, with its usual datasets at 450 eV. rev-vdW-DF2 made the structures, from the proposals of the learned potential PET-MAD. RPBE, BEEF-vdW and r²SCAN+rVV10 are single points on those, with all lengths scaled to each one's own lattice. The face is an ideal one, in a small cell with no other defect, and energies are electronic unless they say otherwise. The slab is Ta48, 11.6 Å thick with its lowest 16 atoms held, in a cell of 0.62 nm² by 25.2 Å. Its k-mesh is 3×3 for structures and 4×4 shifted for energies, which are extrapolated from a Gaussian smearing of 0.2 eV, and have a dipole correction. The slab's runs have no spin, and each state was tested for a magnet from one start in rev-vdW-DF2. Against rev-vdW-DF2's, lengths are +1.2% in RPBE, +0.7% in BEEF-vdW, +0.1% in r²SCAN+rVV10. The guest is counted from InH3 less 3/2 H2, in the gas, and the atom that it replaces from solid Ta.", "search": "One Ta atom was replaced in each of 3 of its planes. At each site, PET-MAD relaxed 32 starts up to 1.5 Å off the site, and DFT the lowest one or two that stayed within 2.4 Å of it and left the other atoms on theirs. Any structure in which whole planes of the film had slid was set aside, even if lower, since these values are for the unfaulted film. The guest may be lower between the atoms, on top of the face, or where a neighbour has filled the site, none of which is sought here, and nor is any barrier.", "known_errors": ["Our check against measurements, mostly quoted ones, had only lone atoms in pure metals, with no halogen and only two on a lattice site. It added the interstitials' zero-point energies. For the deepest H's energy against the enthalpy of solution in the bulk, in 14 cases (H), rev-vdW-DF2 was off by a mean 0.11 eV (24% of their mean size), and by 21% in the changes between them, which met our mark. The first figure is 42% in RPBE, 52% in BEEF-vdW and 23% in r²SCAN+rVV10. For the face's state against the deepest, beside the enthalpy of segregation, in 15 cases (C, S, Si and H), rev-vdW-DF2 was off by a mean 0.29 eV (23% of their mean size), and by 56% in the changes between them, which missed our mark. The first figure is 25% in RPBE, 25% in BEEF-vdW and 30% in r²SCAN+rVV10. Those on a lattice site were off by 0.70 eV (50%) and 0.75 eV (79%), against measurements that we had marked beforehand as weak.", "In random samples, the differences between a case's states and tops moved by a mean 0.01 eV (1% of their mean size) and at most 0.10 eV, in 174 cases, with two more k-points each way in rev-vdW-DF2. Lone atoms' formation energies then moved by a mean 0.01 eV (1% of their mean size) and at most 0.14 eV, in 171 cases. The Bader charges' grid wasn't tested.", "Our DFT code, a second code with its own datasets, differed on the energies between states and tops by a mean 0.02 eV (1% of their mean size) and at most 0.14 eV, in 122 cases, and in r²SCAN+rVV10 by a mean 0.02 eV (1% of their mean size) and at most 0.15 eV, in 122 cases. It didn't repeat the formation energies.", "On lattice sites, a larger slab moved those differences in rev-vdW-DF2 by a mean 0.11 eV (13% of their mean size) and at most 0.53 eV, in 18 cases, and the formation energies by a mean 0.09 eV (5% of their mean size) and at most 0.59 eV, in 20 cases.", "Between the atoms, a larger slab moved those differences in rev-vdW-DF2 by a mean 0.08 eV (4% of their mean size) and at most 0.37 eV, in 9 cases, and the formation energies by a mean 0.05 eV (4% of their mean size) and at most 0.20 eV, in 9 cases.", "With three times the starts, on the same potential, 1 of 119 states and 1 of 15 tops were new or over 0.05 eV lower."], "sites": [{"site_under_the_outermost_atoms_Å": 0.0, "the_guest_lies": "in the site", "formation_energy_eV": {"rev-vdW-DF2": -2.97, "RPBE": -2.53, "BEEF-vdW": -2.83, "r²SCAN+rVV10": -3.17, "range": "0.64 eV, 22% of their mean size", "signs": "agree"}, "energy_over_that_at_4.6_Å_eV": {"rev-vdW-DF2": -1.11, "RPBE": -1.13, "BEEF-vdW": -1.18, "r²SCAN+rVV10": -1.09, "range": "0.09 eV, 8% of their mean size", "signs": "agree"}, "in_rev-vdW-DF2": {"move_off_the_site_Å": 0.35, "height_over_the_clean_face's_outermost_atoms_Å": 0.35, "nearest_neighbours_Å": {"Ta": [3.01, 3.01, 3.01, 3.01, 3.1, 3.1, 3.25, 3.25, 3.48, 3.48]}, "bader_charge_e": -0.42, "largest_move_of_a_film_atom_Å": 0.13, "it_and_its_neighbours_Å": "In 0.00 0.00 0.35; Ta -2.81 -1.00 -0.02; Ta 0.01 2.99 -0.02; Ta 0.00 -2.99 -0.02; Ta 2.81 1.00 -0.02; Ta -1.35 0.96 -2.27; Ta 1.36 -0.96 -2.27; Ta -2.64 1.87 0.00; Ta 2.64 -1.87 0.00; Ta -1.36 -1.92 -2.21; Ta 1.36 1.92 -2.21"}}, {"site_under_the_outermost_atoms_Å": 2.2, "the_guest_lies": "in the site", "formation_energy_eV": {"rev-vdW-DF2": -1.35, "RPBE": -0.85, "BEEF-vdW": -1.12, "r²SCAN+rVV10": -1.51, "range": "0.66 eV, 55% of their mean size", "signs": "agree"}, "energy_over_that_at_4.6_Å_eV": {"rev-vdW-DF2": 0.51, "RPBE": 0.54, "BEEF-vdW": 0.53, "r²SCAN+rVV10": 0.57, "range": "0.06 eV, 11% of their mean size", "signs": "agree"}, "in_rev-vdW-DF2": {"move_off_the_site_Å": 0.03, "height_over_the_clean_face's_outermost_atoms_Å": -2.27, "nearest_neighbours_Å": {"Ta": [2.91, 2.91, 2.91, 2.91, 2.92, 2.92, 2.93, 2.93, 3.27, 3.27, 3.27, 3.27, 3.28, 3.28]}, "bader_charge_e": -0.43, "largest_move_of_a_film_atom_Å": 0.11, "it_and_its_neighbours_Å": "In 0.00 0.00 -2.27; Ta 0.01 -2.91 -2.21; Ta -2.74 -0.96 -2.21; Ta 2.74 0.97 -2.21; Ta 0.00 2.91 -2.21; Ta 1.40 -0.99 0.09; Ta -1.40 0.99 0.09; Ta 1.38 -0.98 -4.66; Ta -1.38 0.98 -4.66; Ta -1.34 -1.90 0.03; Ta 1.34 1.90 0.03; Ta 2.67 -1.89 -2.24; Ta -2.67 1.89 -2.24; Ta -1.35 -1.90 -4.57; Ta 1.35 1.91 -4.57"}}, {"site_under_the_outermost_atoms_Å": 4.6, "the_guest_lies": "in the site", "formation_energy_eV": {"rev-vdW-DF2": -1.86, "RPBE": -1.39, "BEEF-vdW": -1.65, "r²SCAN+rVV10": -2.08, "range": "0.69 eV, 40% of their mean size", "signs": "agree"}, "in_rev-vdW-DF2": {"move_off_the_site_Å": 0.03, "height_over_the_clean_face's_outermost_atoms_Å": -4.55, "nearest_neighbours_Å": {"Ta": [2.94, 2.94, 2.95, 2.95, 2.95, 2.95, 2.96, 2.96, 3.27, 3.27, 3.29, 3.29, 3.33, 3.33]}, "bader_charge_e": -0.55, "largest_move_of_a_film_atom_Å": 0.13, "it_and_its_neighbours_Å": "In 0.00 0.00 -4.55; Ta -2.78 -0.97 -4.56; Ta 0.01 -2.94 -4.56; Ta -0.01 2.94 -4.56; Ta 2.78 0.97 -4.56; Ta -1.38 0.97 -2.12; Ta 1.38 -0.97 -2.12; Ta -1.38 0.97 -6.98; Ta 1.38 -0.97 -6.98; Ta -2.67 1.89 -4.56; Ta 2.67 -1.89 -4.56; Ta -1.35 -1.90 -2.23; Ta 1.35 1.90 -2.23; Ta -1.35 -1.91 -6.92; Ta 1.35 1.91 -6.92"}}], "run_times": ["rev-vdW-DF2 single points on a crystal at several volumes in VASP (1 atoms): 398 s on 16 vCPUs (AMD EPYC).", "RPBE single points on a crystal at several volumes in VASP (1 atoms): 25 s on 16 vCPUs (AMD EPYC).", "BEEF-vdW single points on a crystal at several volumes in VASP (1 atoms): 386 s on 16 vCPUs (AMD EPYC).", "r²SCAN+rVV10 single points on a crystal at several volumes in VASP (1 atoms): 97 s on 16 vCPUs (AMD EPYC).", "a search with the learned potential PET-MAD, 4 runs (48 atoms): 24 to 44 s each on 16 vCPUs (AMD EPYC, Intel Xeon).", "rev-vdW-DF2 relaxation of a slab in VASP, with the learned potential PET-MAD choosing the steps, 5 runs (48 atoms): 746 to 910 s each on 16 vCPUs (AMD EPYC, Intel Xeon).", "rev-vdW-DF2 single point on a slab in VASP, with Bader's charges by critic2, 4 runs (48 atoms): 451 to 751 s each on 16 vCPUs (AMD EPYC).", "RPBE, BEEF-vdW and r²SCAN+rVV10 single points on a slab in VASP, 4 runs (48 atoms): 2,018 to 2,953 s each on 16 vCPUs (AMD EPYC, Intel Xeon).", "rev-vdW-DF2 test for spin in VASP, 4 runs (48 atoms): 1,242 to 2,908 s each on 16 vCPUs (AMD EPYC, Intel Xeon).", "rev-vdW-DF2 relaxation of a molecule, and its single points in four functionals, in VASP, 2 runs (2 to 4 atoms): 132 to 344 s each on 16 vCPUs (AMD EPYC)."]}